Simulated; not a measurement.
{"formula": "SrUTaO6", "space_group": "P-31c", "property": "band gap", "method": {"name": "HSE06, without phonons or spin–orbit coupling", "program": "dft", "known_error": "We have no test on such magnets, and in our tests on four magnetic dioxides of actinides HSE06 missed the measured gap by 0.3 eV on average."}, "notes": ["HSE06's band edges were sought on its k-mesh, at points where the ground state's bands lie at or near their edges, and where its own levels pointed to a narrower gap. So a place that symmetry doesn't fix is usually taken from those bands, and is only rough.", "Spin–orbit coupling, which is left out, splits a partly filled f shell, and may change this gap markedly.", "Coordinates of k are in the reciprocal axes of the conventional cell.", "The remaining notes are on the crystal's structure and ground state.", "The ground state's moments on uranium are the spins alone, without the orbital moments that spin–orbit coupling brings. The real moments on uranium, and their order, may be quite different, or they may vanish.", "r²SCAN+U can choose the wrong magnetic order, or give one to a crystal that really has none."], "caution": "The crystal's structure or ground state is in some doubt; see the notes after the results.", "structure": {"cell": {"a": 5.603, "c": 10.299}, "sites": [["Sr", "2b", 0, 0, 0], ["U", "2c", "1/3", "2/3", 0.25], ["Ta", "2d", "2/3", "1/3", 0.25], ["O", "12i", 0.0209, 0.3827, 0.6449]], "relaxed_in": "r²SCAN+U (U = 1 eV on uranium)", "starting_structure": "a calculated one from the Alexandria database"}, "values": {"band_gap_eV": 3.63, "gap_type": "direct", "valence_top_at": "near k = (0.37, 0, 0)", "conduction_bottom_at": "near k = (0.37, 0, 0)", "least_direct_gap_eV": 3.63, "band_gap_with_spin_orbit_eV": null, "sizes_of_the_largest_moments_within_atomic_spheres_μB": {"U": 0.89}}, "ground_state": {"method": "r²SCAN+U", "program": "dft", "energy_above_hull_meV_per_atom": 48, "band_gap_eV": 2.35, "band_gap_with_spin_orbit_eV": 2.13, "magnetic_order": "ferromagnetic", "kind_of_order_is_decided_in_this_method": false}, "notes_on_the_results": {"notes": ["Both edges belong to the majority spin.", "HSE06 with spin–orbit coupling isn't set up here for magnets. The change that the coupling makes in r²SCAN+U would leave a gap of 3.41 eV, but what it does to this partly filled shell there needn't hold in HSE06.", "The remaining notes are on the crystal's structure and ground state.", "The magnetic order is undecided, since the lowest states are too close to rank with confidence."]}, "run_times": {"this_property": ["HSE06 single point with band energies, 2 runs (18 atoms, 32 k-points, bands at 2 k-points, spin-polarised): 1.8 to 2.3 min each on 16 vCPUs (Intel Xeon).", "PBEsol+U single point, 2 runs (18 atoms, 12 k-points, spin-polarised): 19 to 24 s each on 4 vCPUs (Intel Xeon).", "PBEsol+U search for the lowest filling of the orbitals (18 atoms, 12 k-points, spin-polarised, light settings): 54 s on 4 vCPUs (Intel Xeon).", "Together these used 73 vCPU-minutes."]}}